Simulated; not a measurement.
{"formula": "CsAuNpTe3", "space_group": "Cmcm", "property": "band gap", "method": {"name": "HSE06, without phonons or spin–orbit coupling", "program": "dft", "known_error": "We have no test on such magnets, and in our tests on four magnetic dioxides of actinides HSE06 missed the measured gap by 0.3 eV on average."}, "notes": ["Whether the gap is direct is judged in the zone of the magnetic cell, which is twice as large as the crystal's primitive cell and folds its bands.", "Spin–orbit coupling, which is left out, splits a partly filled f shell, and may change this gap markedly.", "The remaining notes are on the crystal's structure and ground state.", "A partly filled 5f shell has several states in r²SCAN, and a calculation can end in one that is up to 0.1 eV per atom above the lowest, with another gap and another ranking of the magnetic orders.", "The ground state's moments on neptunium are the spins alone, without the orbital moments that spin–orbit coupling brings. The real moments on neptunium, and their order, may be quite different, or they may vanish.", "r²SCAN+rVV10 can choose the wrong magnetic order, or give one to a crystal that really has none."], "caution": "The crystal's structure or ground state is in some doubt; see the notes after the results.", "structure": {"cell": {"a": 4.411, "b": 16.692, "c": 11.406}, "sites": [["Cs", "4c", 0, 0.2502, 0.25], ["Au", "4c", 0, 0.5385, 0.25], ["Np", "4a", 0, 0, 0], ["Te", "4c", 0, 0.9362, 0.25], ["Te", "8f", 0, 0.3747, 0.5464]], "relaxed_in": "r²SCAN+rVV10", "starting_structure": "a calculated one from the Open Quantum Materials Database"}, "values": {"band_gap_eV": 1.06, "gap_type": "indirect", "least_direct_gap_eV": 1.3, "band_gap_with_spin_orbit_eV": null}, "ground_state": {"method": "r²SCAN+rVV10", "program": "dft", "energy_above_hull_meV_per_atom": 0, "band_gap_eV": 0.63, "band_gap_with_spin_orbit_eV": 0.61, "magnetic_order": "antiferromagnetic", "kind_of_order_is_decided_in_this_method": false}, "notes_on_the_results": {"notes": ["HSE06 with spin–orbit coupling isn't set up here for magnets. The change that the coupling makes in r²SCAN+rVV10 would leave a gap of 1.04 eV, but what it does to this partly filled shell there needn't hold in HSE06.", "The remaining notes are on the crystal's structure and ground state.", "The magnetic order is undecided, since the states that were compared may fill their orbitals differently.", "In rougher runs, whose k-points may differ, another magnetic order lies only 1.3 meV per Np above the one that is given, and has a gap in r²SCAN+rVV10 that is about 0.3 eV narrower.", "An earlier run with moments ended about 21 meV per atom below the ground state that is given, in a state of the electrons that the final runs didn't find again. So the crystal's energy is probably too high by about that, and the differences between its magnetic orders are in doubt.", "The ground state's band edges weren't searched for again with spin–orbit coupling, so its gap with that may be too wide."]}, "run_times": {"this_property": ["HSE06 single point with band energies, 2 runs (24 atoms, 8 k-points, bands at 6 k-points, spin-polarised): 28 to 51 min each on 32 vCPUs (Intel Xeon).", "PBEsol+U single point (24 atoms, 4 k-points, spin-polarised): 2.1 min on 4 vCPUs (Intel Xeon).", "PBEsol+U single point (24 atoms, 4 k-points, spin-polarised): 2.9 min on 16 vCPUs (Intel Xeon).", "PBEsol+U search for the lowest filling of the orbitals (24 atoms, 4 k-points, spin-polarised, light settings): 4.8 min on 4 vCPUs (Intel Xeon).", "Together these used 43 vCPU-hours."]}}